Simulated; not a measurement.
{"formula": "Ru9Zn7Sb8", "space_group": "Fm-3m", "property": "pair of antisites", "of": {"defect": "Ru and Zn on each other's sites", "charge": 0}, "method": {"name": "r²SCAN supercell, relaxed in a fixed cell", "program": "dft", "known_error": "It wasn't checked against measurement; in our tests larger cells changed it by up to 0.52 eV, and may change it by more where the two atoms aren't neighbours or leave their sites."}, "notes": ["Two nearby atoms of unlike elements, from among Ru, Sb and Zn, were exchanged in a supercell of 96 atoms that repeats every 11.9 Å, and all atoms were relaxed in the fixed cell.", "An element's sites are numbered in the order in which the structure lists them.", "The values leave out spin–orbit coupling."], "structure": {"cell": {"a": 11.904}, "sites": [["Ru", "4a", 0, 0, 0], ["Ru", "32f", 0.3765, 0.3765, 0.3765], ["Zn", "4b", 0.5, 0.5, 0.5], ["Zn", "24d", 0, 0.25, 0.25], ["Sb", "8c", 0.25, 0.25, 0.25], ["Sb", "24e", 0.2263, 0, 0]], "relaxed_in": "r²SCAN", "starting_structure": "a measured one from the Crystallography Open Database"}, "values": {"energy_to_exchange_two_nearby_atoms_eV": 0.97}, "ground_state": {"method": "r²SCAN", "program": "dft", "energy_above_hull_meV_per_atom": 0, "magnetic_order": "none"}, "notes_on_the_results": {"notes": ["The cheapest pair is Ru2–Zn1 (2.55 Å), whose exchange takes 0.97 eV.", "The mean distance to the atoms that were nearest to each site goes from 2.64 to 2.73 Å with Zn on Ru2's site (1 Ru, 3 Zn and 4 Sb, which end at 2.55 to 2.90 Å) and from 2.55 to 2.53 Å with Ru on Zn1's site (1 Zn and 7 Ru).", "The exchanged atoms' moments: Ru +1.4 μB, against +0.0 on its own site. Each is counted in a sphere whose size follows the atom's shortest bond, so part of a change can come from that. It has a moment of 2.16 μB.", "A learned potential (PET-OMat) gave DFT its first guesses, and found no other low minimum by pushing the atoms around this pair, leaving aside any in which it goes back. Also relaxed: Ru2–Zn2 (2.59 Å), 0.56 eV higher; Sb1–Zn2 (2.98 Å), 1.15 eV higher; Sb2–Zn2 (2.99 Å), 1.16 eV higher; Sb1–Zn1 (5.15 Å), 1.31 eV higher; Sb2–Zn1 (3.26 Å), 1.59 eV higher. That comparison is only on the relaxation's coarser k-points. Further pairs were relaxed only with that potential, which puts Ru1–Sb2 (2.69 Å), Ru1–Sb1 (5.15 Å) and Ru2–Sb2 (2.74 Å) higher, though it can misrank them, but can't rule out Ru1–Zn2 (4.21 Å), Ru2–Sb1 (2.61 Å) and Ru1–Zn1 (5.95 Å)."]}, "run_times": {"this_property": ["The learned potential PET-OMat, relaxations of a supercell with an antisite pair (96 atoms, 12 defect positions): 55 s on 16 vCPUs (AMD EPYC).", "r²SCAN relaxation in a fixed cell, 9 runs (96 atoms, 3×3×3 k-mesh): from 85 s (4 steps) to 8.1 min (spin-polarised, 6 steps) on 16 vCPUs (AMD EPYC), summing to 27 min.", "r²SCAN single point, 12 runs: from 16 s (24 atoms, 500 k-points) to 7.4 min (96 atoms, 5×5×5 k-mesh, spin-polarised) on 16 vCPUs (AMD EPYC), summing to 50 min.", "r²SCAN single point (24 atoms, 108 k-points): 20 s on 4 vCPUs (AMD EPYC).", "Together these used 21 vCPU-hours.", "Its runs, timed or not, include those on the perfect crystal."]}}